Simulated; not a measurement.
{"formula": "K2H2P2O6·2H2O", "space_group": "P2_1/c", "property": "electric field gradients and quadrupole couplings", "method": {"name": "r²SCAN", "program": "dft", "known_error": "In our tests on 74 crystals, 83 quadrupole couplings of various elements lay typically 10% from the measured ones, and within 25% four times in five, though small ones can be far off."}, "notes": ["The gradients are for atoms at rest. Vzz is the tensor's principal value of largest size. A coupling is the size of eQVzz/h, for the isotope's tabulated quadrupole moment Q (Stone, IAEA, INDC(NDS)-0833, 2021). A site's number counts its element's sites in the structure's order.", "Our tests had no ²H. Where water or a CH₃, NH₃ or NH₄ group turns, a measured coupling is an average, and can be far smaller.", "The remaining notes are on the crystal's structure and ground state.", "The gap in r²SCAN is typically 20 to 30% too narrow, by our tests."], "caution": "Some of these results are doubtful; see the notes after them.", "structure": {"cell": {"a": 14.302, "b": 8.923, "c": 6.667, "beta": 98.26}, "sites": [["K", "4e", 0.1307, 0.1594, 0.1173], ["K", "4e", 0.3186, 0.6182, 0.9132], ["H", "4e", 0.0812, 0.6794, 0.7862], ["H", "4e", 0.2026, 0.5627, 0.3921], ["H", "4e", 0.3084, 0.5438, 0.4456], ["H", "4e", 0.3188, 0.1686, 0.5665], ["H", "4e", 0.3172, 0.2165, 0.8939], ["H", "4e", 0.4913, 0.1592, 0.3142], ["P", "4e", 0.0602, 0.5665, 0.0673], ["P", "4e", 0.4896, 0.0518, 0.8498], ["O", "4e", 0.0207, 0.7098, 0.1439], ["O", "4e", 0.1156, 0.6009, 0.8806], ["O", "4e", 0.1228, 0.0288, 0.717], ["O", "4e", 0.2554, 0.5931, 0.4951], ["O", "4e", 0.278, 0.2093, 0.4493], ["O", "4e", 0.3841, 0.0608, 0.778], ["O", "4e", 0.456, 0.6977, 0.6403], ["O", "4e", 0.4587, 0.0578, 0.2841]], "relaxed_in": "r²SCAN", "starting_structure": "a measured one from the Crystallography Open Database"}, "values": {"sites": {"K1": {"Vzz_1e21_V_per_m2": -0.81, "asymmetry": 0.74, "Vzz_axis": "at 47° to the line to its nearest atom, an H", "isotope": "39K", "quadrupole_coupling_size_MHz": 1.19, "highest_NQR_line_MHz": 0.644}, "K2": {"Vzz_1e21_V_per_m2": 1.31, "asymmetry": 0.64, "Vzz_axis": "at 38° to the line to its nearest atom, an H", "isotope": "39K", "quadrupole_coupling_size_MHz": 1.92, "highest_NQR_line_MHz": 1.02}, "H1": {"Vzz_1e21_V_per_m2": 2.17, "asymmetry": 0.13, "isotope": "2H", "quadrupole_coupling_size_MHz": 0.15, "highest_NQR_line_MHz": 0.117}, "H2": {"Vzz_1e21_V_per_m2": 3.29, "asymmetry": 0.11, "isotope": "2H", "quadrupole_coupling_size_MHz": 0.227, "highest_NQR_line_MHz": 0.176}, "H3": {"Vzz_1e21_V_per_m2": 3.75, "asymmetry": 0.11, "isotope": "2H", "quadrupole_coupling_size_MHz": 0.259, "highest_NQR_line_MHz": 0.201}, "H4": {"Vzz_1e21_V_per_m2": 3.6, "asymmetry": 0.11, "isotope": "2H", "quadrupole_coupling_size_MHz": 0.249, "highest_NQR_line_MHz": 0.194}, "H5": {"Vzz_1e21_V_per_m2": 3.71, "asymmetry": 0.13, "isotope": "2H", "quadrupole_coupling_size_MHz": 0.256, "highest_NQR_line_MHz": 0.201}, "H6": {"Vzz_1e21_V_per_m2": 2.03, "asymmetry": 0.13, "isotope": "2H", "quadrupole_coupling_size_MHz": 0.14, "highest_NQR_line_MHz": 0.11}, "P1": {"Vzz_1e21_V_per_m2": 4.25, "asymmetry": 0.32}, "P2": {"Vzz_1e21_V_per_m2": 3.27, "asymmetry": 0.14}, "O1": {"Vzz_1e21_V_per_m2": 7.26, "asymmetry": 0.37, "isotope": "17O", "quadrupole_coupling_size_MHz": 4.49, "highest_NQR_line_MHz": 1.31}, "O2": {"Vzz_1e21_V_per_m2": 10.1, "asymmetry": 0.79, "isotope": "17O", "quadrupole_coupling_size_MHz": 6.24, "highest_NQR_line_MHz": 1.71}, "O3": {"Vzz_1e21_V_per_m2": 7.1, "asymmetry": 0.3, "isotope": "17O", "quadrupole_coupling_size_MHz": 4.39, "highest_NQR_line_MHz": 1.3}, "O4": {"Vzz_1e21_V_per_m2": -13.1, "asymmetry": 0.83, "isotope": "17O", "quadrupole_coupling_size_MHz": 8.12, "highest_NQR_line_MHz": 2.21}, "O5": {"Vzz_1e21_V_per_m2": -14.2, "asymmetry": 0.78, "isotope": "17O", "quadrupole_coupling_size_MHz": 8.82, "highest_NQR_line_MHz": 2.42}, "O6": {"Vzz_1e21_V_per_m2": 7.19, "asymmetry": 0.13, "isotope": "17O", "quadrupole_coupling_size_MHz": 4.45, "highest_NQR_line_MHz": 1.33}, "O7": {"Vzz_1e21_V_per_m2": 7.7, "asymmetry": 0.17, "isotope": "17O", "quadrupole_coupling_size_MHz": 4.76, "highest_NQR_line_MHz": 1.42}, "O8": {"Vzz_1e21_V_per_m2": 10.2, "asymmetry": 0.75, "isotope": "17O", "quadrupole_coupling_size_MHz": 6.33, "highest_NQR_line_MHz": 1.75}}}, "ground_state": {"method": "r²SCAN", "program": "dft", "energy_above_hull_meV_per_atom": 57, "magnetic_order": "none"}, "notes_on_the_results": {"notes": ["Where the asymmetry is near 1, Vzz's sign and axis say little."]}, "run_times": {"this_property": ["r²SCAN single point with electric field gradients (72 atoms, 48 k-points): 24 s on 16 vCPUs (AMD EPYC)."]}}